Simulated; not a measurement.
{"subject": "Diffusion of one Sb adatom on Si(111), with one CH₃ on each top Si atom", "series": ["Adatoms on Si(111), with one CH₃ on each top Si atom, in which the adatom changes"], "substrate": "The cell has C₉H₃₆Si₅₄ and one adatom, in 11.53 × 11.53 Å at 120°, and is 26.4 Å high. The slab was cut from the bulk crystal, with 3 bilayers and an H-capped back. The lowest bilayer and its H are held. Its lattice constants are r²SCAN+rVV10's. The clean slab was relaxed in each semilocal method, also from one random shake, which found nothing lower by over 0.02 eV.", "method": {"r²SCAN+rVV10": "Plane-wave PAW in the DFT code, with a cutoff of 510 eV (the middle of a smooth one), 2 × 2 k-points centred on Γ, Gaussian smearing of 0.01 eV extrapolated to zero, and a dipole correction. Spin is collinear, with a free moment. Each site and saddle is converged to 0.03 eV/Å on DFT's own forces, and each saddle's DFT curvature along its path is negative or nearly zero, unless a doubt says otherwise. Forces had an SCF tolerance of 1e-6 eV an atom, which is looser than the default. Each energy had the default, and the program's search for lower electronic states.", "rev-vdW-DF2": "Converged in the same way in the same cell, with a cutoff of 510 eV. Its points began at r²SCAN+rVV10's, and it had no search of its own for other sites or paths.", "PBEsol": "Converged in the same way in the same cell, with a cutoff of 510 eV. Its points began at r²SCAN+rVV10's, and it had no search of its own for other sites or paths.", "HSE06+D3(BJ)": "Single points on r²SCAN+rVV10's structures, at 510 eV, with the search for lower electronic states. D3 has its published weights, under which its coefficients can jump along a path, so the barriers are HSE06's without it. Only each route's highest saddle was repeated.", "search": "The learned potential PET-MAD-S v1.6.0 and then PET-OMat-S v1.0.0, corrected to this case's 479 r²SCAN+rVV10 points, proposed the structures. From 8 unlike places it found 60 sites and traced 72 paths between sites. Exchange with the surface's atoms isn't covered. Those counts may include copies that differ only by a turn of a methyl group. Every energy here is DFT's, but which sites a saddle joins, and the stability of each point in other directions, rest on that corrected potential. Two uncorrected potentials also relaxed starts on and between the surface's caps. DFT tried 3 proposals of theirs, which gave no site under the lowest until then. Routes that stop at a minimum beneath the surface weren't sought.", "left_out": "The energies have no zero-point or thermal part, and no spin–orbit coupling. The cell is neutral, and the surface has no defects but those named."}, "known_errors": ["Against 87 measured barriers on flat faces, mostly of metals, r²SCAN+rVV10's median error is 26% (0.08 eV), more often too high than too low, which misses our mark of 20%. Between cases that share an adatom or a substrate and differ by over 0.1 eV, it has the right order in 169 of 186 pairs, with a mean error of 47% of the mean difference. The measurements have errors too, and those of different laboratories sometimes differ severalfold. Only 9 of them aren't on metals (Ge(001), Si(001), TiO2(110), graphene), and there the median error is 31% (0.09 eV), or 26% in PBEsol.", "Against 26 measured adsorption energies of metal atoms, nearly all on metals, r²SCAN+rVV10's median error is 26% (0.53 eV; always guessing the measured median gives 15%), and it binds too strongly in 21. That misses our mark of 10%.", "A harder search from other starts, begun on another potential, was made for 19 random cases of this sort (4 slower ones, on the less symmetric faces above all, had not ended, and may do worse). It changed 1 of 18 barriers by over 0.03 eV (+0.12 eV), and 3 more had a value in only one of the searches. Rearranged structures are only met by chance, and it met one over 0.1 eV below the usual search's lowest in 4 of those cases. In one its lowest site was 0.1 eV (3%) lower.", "Thicker or wider slabs of this sort weren't tried with an adatom."], "meanings": "An adsorption energy is from the clean slab and the free atom, and is negative where the atom binds. A barrier for hopping is the highest saddle on the lowest route that was found from the adatom's lowest site to a copy of it, less that site's energy. A structure counts as rearranged, and not as a site, if an atom of the slab has left its place, or if the adatom lies over 2 Å below where it would touch the slab from above (by covalent radii). The capping C isn't counted in that height, so a site may lie between the caps or under them. At a site no such C has come off the slab. Hydrogen isn't counted in that height, and at a site the hydrogens may have turned, and one may have left its atom, by up to 4.2 Å.", "doubts": ["Some of these results are doubtful; see the notes after them."], "energies_eV": {"adsorption energy at the search's lowest site, which is only metastable": {"r²SCAN+rVV10": -0.143, "rev-vdW-DF2": -0.152, "PBEsol": -0.048, "HSE06+D3(BJ)": -0.213}, "adsorption energy in a structure with a surface bond to H opened": {"r²SCAN+rVV10": -0.205, "rev-vdW-DF2": -0.338, "PBEsol": -0.412}}, "not_found": ["r²SCAN+rVV10 has no barrier for hopping in the easiest direction, as its search ended at its limit of paths or time with no route for that."], "agreement_between_methods": ["The adsorption energy spans 0.165 eV among these 4 methods, or 119% of their mean size.", "The adsorption energy in a structure with a surface bond to H opened spans 0.207 eV among these 3 methods, or 65% of their mean size.", "They agree on the sign of each energy that more than one of them gives."], "sites_and_saddles_in_r²SCAN+rVV10": {"lowest site": {"nearest_neighbours_A": "1 H at 3.39, 1 H at 3.42, 1 H at 3.55, 1 H at 3.73, 2 H at 3.94, 1 C at 4.02, 1 C at 4.14, 1 C at 4.23", "height_over_the_clean_slab's_outermost_atom_A": 3.08, "most_displaced_atom_of_the_slab_but_any_H_that_keeps_its_bond": "C, by 0.01 Å", "adatom's_Bader_charge_e": 0.02, "adatom's_Hirshfeld_moment_muB": 2.86, "cell's_moment_muB": 3.0, "highest_filled_and_lowest_empty_level_at_the_sampled_k_points_from_the_vacuum_eV": {"r²SCAN+rVV10": [-4.02, -3.01], "HSE06+D3(BJ)": [-4.29, -3.0]}, "atoms_around_the_adatom_A": "Sb 0.00 0.00 0.00; H 0.71 1.19 -3.10; H -1.42 -0.38 -3.09; H 1.00 -1.42 -3.09; H -0.91 1.89 -3.08; H -1.22 -2.13 -3.08; H 2.42 -0.38 -3.09; C 0.10 2.01 -3.48; C -1.83 -1.31 -3.48"}, "mirror image of the lowest site": {"energy_over_the_lowest_site_eV": 0.0, "nearest_neighbours_A": "1 H at 3.47, 1 H at 3.50, 1 H at 3.55, 1 H at 3.85, 1 H at 3.91, 1 H at 3.97, 1 C at 4.14, 1 C at 4.15, 1 C at 4.23", "height_over_the_clean_slab's_outermost_atom_A": 3.14, "most_displaced_atom_of_the_slab_but_any_H_that_keeps_its_bond": "C, by 0.01 Å", "adatom's_Bader_charge_e": 0.02, "adatom's_Hirshfeld_moment_muB": 2.87, "cell's_moment_muB": 3.0, "highest_filled_and_lowest_empty_level_at_the_sampled_k_points_from_the_vacuum_eV": {"r²SCAN+rVV10": [-4.01, -3.0]}, "atoms_around_the_adatom_A": "Sb 0.00 0.00 0.00; H -0.92 -1.12 -3.15; H 1.51 -0.05 -3.15; H -0.62 1.51 -3.15; H 1.30 -1.81 -3.14; H -2.33 -0.06 -3.14; H 1.00 2.21 -3.14; C 1.91 -0.99 -3.54; C -1.93 -1.00 -3.54"}, "structure with a surface bond to H opened": {"found": "Apart from the search, by a relaxation that began with the atom inside such a bond. Here one C–H bond has gone from 1.09 to 2.77 Å, with that H 1.73 Å from the adatom. Any other method relaxed this structure.", "nearest_neighbours_A": "1 H at 1.73, 1 C at 2.19", "height_over_the_clean_slab's_outermost_atom_A": 1.42, "adatom's_Hirshfeld_moment_muB": 0.83, "atoms_around_the_adatom_A": "Sb 0.00 0.00 0.00; H 1.43 0.25 0.93; C 1.20 0.05 -1.82; H 1.82 0.93 -1.67; H 1.88 -0.80 -1.68; H -0.74 -2.39 -1.44; H -0.45 2.57 -1.45; H -2.49 -0.81 -1.45; H -2.70 0.94 -1.44; C -3.10 0.00 -1.84; Si 0.79 0.02 -3.69; H 1.75 3.19 -1.40; C -1.14 -3.33 -1.83; C -1.11 3.37 -1.82; H 1.72 -3.35 -1.40; H 3.78 -0.10 -1.34; H -2.10 3.20 -1.40"}}, "clean_surface": {"band_edges_on_a_Γ_centred_3x3_mesh_from_the_vacuum_eV": {"r²SCAN+rVV10": [-3.96, -2.72], "HSE06+D3(BJ)": [-4.23, -2.56]}, "the_same_at_the_k_points_of_the_adatom's_runs,_which_can_miss_the_edges": {"r²SCAN+rVV10": [-3.96, -2.73], "HSE06+D3(BJ)": [-4.23, -2.56]}}, "free_atom": {"moment_muB": {"r²SCAN+rVV10": 3.0, "rev-vdW-DF2": 3.0, "PBEsol": 3.0, "HSE06+D3(BJ)": 3.0}}, "notes_on_the_results": {"doubts": ["The search's lowest site opens no bond of the surface's caps. A separate start, with the atom inside one of the surface's bonds to H, ended with one C–H bond open, 0.06 eV lower in r²SCAN+rVV10. So any barriers are those of a metastable adatom, and the barrier to that reaction wasn't calculated.", "The search in r²SCAN+rVV10 stopped at its limit of paths or time, with rival routes untraced, so a barrier may be too high."]}, "run_times": ["r²SCAN+rVV10 relaxation of a clean slab (99 atoms): 86 s on 16 vCPUs (AMD EPYC).", "search for sites and paths on the learned potential PET-MAD-S v1.6.0 (100 atoms): 439 s on 8 vCPUs (AMD EPYC).", "r²SCAN+rVV10 single points that steer the search in the DFT code, 28 runs (100 atoms): 90 to 366 s each on 16 vCPUs (AMD EPYC, Intel Xeon).", "search for sites and paths on the learned potential PET-OMat-S v1.0.0, corrected to the DFT points so far (100 atoms): 11,672 s on 8 vCPUs (Intel Xeon).", "search for sites and paths on the learned potential PET-OMat-S v1.0.0, corrected to the DFT points so far, 11 runs (100 atoms): 5,310 to 10,790 s each on 16 vCPUs (AMD EPYC, Intel Xeon).", "r²SCAN+rVV10 points that settle a minimum, and its search for lower states, in the DFT code (100 atoms): 615 s on 16 vCPUs (AMD EPYC).", "r²SCAN+rVV10 points that settle a saddle, and its search for lower states, in the DFT code, 3 runs (100 atoms): 175 to 354 s each on 16 vCPUs (AMD EPYC, Intel Xeon).", "r²SCAN+rVV10 single points that steer the search in the DFT code, 97 runs (100 atoms): 10 to 26 s each on one H100.", "r²SCAN+rVV10 points that settle a minimum, and its search for lower states, in the DFT code, 13 runs (100 atoms): 37 to 93 s each on one H100.", "r²SCAN+rVV10 points that settle a saddle, and its search for lower states, in the DFT code, 21 runs (100 atoms): 36 to 96 s each on one H100.", "search for sites between the caps, on the learned potential PET-MAD-S v1.6.0 (100 atoms): 103 s on 16 vCPUs (AMD EPYC).", "search for sites between the caps, on the learned potential PET-OMat-S v1.0.0 (100 atoms): 199 s on 16 vCPUs (AMD EPYC).", "r²SCAN+rVV10 single point of a clean slab, with the search for lower states, in the DFT code (99 atoms): 66 s on 16 vCPUs (AMD EPYC).", "r²SCAN+rVV10 states of a free atom in the DFT code (1 atoms): 122 s on 8 vCPUs (AMD EPYC).", "r²SCAN+rVV10 single point of a clean slab, for its band edges, in the DFT code (99 atoms): 8 s on one H200.", "rev-vdW-DF2 relaxation of a clean slab, 2 runs (99 atoms): 27 to 141 s each on 16 vCPUs (AMD EPYC).", "rev-vdW-DF2 points that settle a minimum, and its search for lower states, in the DFT code, 2 runs (100 atoms): 30 to 53 s each on one H100.", "PBEsol relaxation of a clean slab, 2 runs (99 atoms): 20 to 105 s each on 16 vCPUs (AMD EPYC, Intel Xeon).", "PBEsol points that settle a minimum, and its search for lower states, in the DFT code, 2 runs (100 atoms): 30 to 52 s each on one H100.", "rev-vdW-DF2 single point of a clean slab, with the search for lower states, in the DFT code (99 atoms): 82 s on 16 vCPUs (AMD EPYC).", "rev-vdW-DF2 states of a free atom in the DFT code (1 atoms): 109 s on 8 vCPUs (Intel Xeon).", "PBEsol single point of a clean slab, with the search for lower states, in the DFT code (99 atoms): 137 s on 16 vCPUs (Intel Xeon).", "PBEsol states of a free atom in the DFT code (1 atoms): 46 s on 8 vCPUs (Intel Xeon).", "HSE06+D3(BJ) single point of a clean slab, with the search for lower states, in the DFT code (99 atoms): 576 s on 32 vCPUs (AMD EPYC 9755).", "HSE06+D3(BJ) states of a free atom in the DFT code (1 atoms): 38 s on 8 vCPUs (Intel Xeon).", "HSE06+D3(BJ) single point of a clean slab, for its band edges, in the DFT code (99 atoms): 78 s on 32 vCPUs (AMD EPYC 9755).", "HSE06+D3(BJ) single points, with the search for lower states, in the DFT code (100 atoms): 45 s on one H100."]}